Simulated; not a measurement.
{"material": "amorphous Lu₀.₆Ga₀.₄O₁.₀₉N₀.₂₇ on SiGe", "family": "amorphous insulators on silicon, germanium and other cubic channels", "design": {"channel": "SiGe", "host": "Lu", "guest": "Ga", "share": 0.4, "nitrogen": 0.2}, "what": "one cell of amorphous Lu₀.₆Ga₀.₄O₁.₀₉N₀.₂₇", "formula": "Ga19Lu28N13O51", "method": "Quenched from the melt with the learned potential PET-MAD, which also gave the vibrations, and relaxed with its cell in r²SCAN (our DFT code). The gap with vibrations is from one snapshot, so its difference from the gap at rest is noisy. A gap is at Γ. It passes over one filled level for every 20 anions, and up to as many empty ones that are spread over fewer than ten atoms. The optical permittivity is from r²SCAN in VASP.", "check_against_measurements": {"summary": "This method failed its check, against internal photoemission from one group on 12 channels and photoemission from seven groups on silicon. Between channels, a change in the insulator's conduction edge over the channel's valence edge was 0.68 eV off (root mean square), where 0.5 was allowed and predicting no change gives 0.70. A change of insulator was 0.69 eV off for electrons, against 0.64, and 0.87 for holes, against 0.92. Without silica, both were about twice as far off as predicting no change. Against internal photoemission, the conduction edges of insulators other than silica lay 0.5 eV too low on silicon, on average, and 0.5 eV too high on germanium. Barriers for holes were 0.7 eV too high on average, and Al₂O₃'s and HfO₂'s on silicon 0.9 to 2.3 eV too high. Nine of the alloy channels weren't compared, SiGe among them. The channel's gap, which the barrier for electrons subtracts, is unchecked, as are the density, the permittivity and the bonds.", "properties": {}}, "caveats": ["By our own rule, a cell is partly crystallised if its cations' strongest Bragg peak is over half a perfect crystal's. Glassy ones have 0.15 to 0.4 of it, and some lie between.", "The hybrid's gaps of these glasses can miss those of real films by about 2 eV either way. Silica's is 9.9 eV against a measured 8.9 (Afanas'ev and Stesmans, 2000)."], "quench_ps": 15.0, "partly_crystallised": false, "density_g_cm3": 8.285, "optical_permittivity_zz": 4.167, "gap_ev": {"r2scan": 2.511, "hse06": 3.42, "dielectric_dependent_pbe0": 4.061, "dielectric_dependent_pbe0_with_vibrations": 4.069}, "cations": {"Ga": {"anions_around": 4.263, "median_bond_angstrom": 1.933}, "Lu": {"anions_around": 6.321, "median_bond_angstrom": 2.259}}, "largest_force_left_ev_angstrom": 0.036, "structure_from_learned_potential": {"lattice_angstrom": [[11.292, 0.0, 0.0], [0.0, 11.292, 0.0], [0.0, 0.0, 11.292]], "sites_fractional": [["Ga", 0.221, 0.0298, 0.5859], ["O", 0.0876, 0.2426, 0.0988], ["Lu", 0.8953, 0.9408, 0.8683], ["Lu", 0.9631, 0.3209, 0.22], ["Lu", 0.5866, 0.7284, 0.2721], ["Ga", 0.0026, 0.0406, 0.3922], ["Ga", 0.7321, 0.0815, 0.4899], ["O", 0.5803, 0.1776, 0.653], ["O", 0.3958, 0.3107, 0.7278], ["N", 0.6135, 0.7465, 0.9252], ["O", 0.8875, 0.8113, 0.0113], ["Lu", 0.0042, 0.6643, 0.0777], ["Lu", 0.6609, 0.8283, 0.7497], ["O", 0.078, 0.7935, 0.8436], ["O", 0.3347, 0.2544, 0.0017], ["N", 0.0291, 0.4011, 0.4556], ["O", 0.7807, 0.0848, 0.1444], ["Lu", 0.9213, 0.4313, 0.8978], ["O", 0.6161, 0.2556, 0.1243], ["Ga", 0.9555, 0.1421, 0.6753], ["O", 0.0681, 0.1795, 0.3322], ["N", 0.6673, 0.9521, 0.5793], ["Ga", 0.1279, 0.2673, 0.464], ["Lu", 0.8708, 0.6067, 0.33], ["O", 0.5152, 0.4773, 0.0535], ["O", 0.9466, 0.7527, 0.2401], ["O", 0.4997, 0.3288, 0.3526], ["O", 0.4397, 0.6867, 0.1284], ["O", 0.3827, 0.0444, 0.5192], ["O", 0.8076, 0.502, 0.4797], ["Lu", 0.1951, 0.3809, 0.0137], ["Lu", 0.2048, 0.2681, 0.7355], ["O", 0.2238, 0.8814, 0.6721], ["O", 0.109, 0.9394, 0.4793], ["O", 0.7249, 0.726, 0.3874], ["Ga", 0.3501, 0.8023, 0.7434], ["Ga", 0.425, 0.5301, 0.1857], ["Lu", 0.3751, 0.6512, 0.4779], ["Lu", 0.4649, 0.0815, 0.7555], ["N", 0.4839, 0.9616, 0.1214], ["N", 0.8472, 0.9919, 0.3932], ["O", 0.4816, 0.578, 0.3369], ["Lu", 0.3191, 0.8318, 0.1014], ["Ga", 0.508, 0.9227, 0.5508], ["O", 0.446, 0.4999, 0.5645], ["O", 0.0368, 0.9651, 0.2386], ["Ga", 0.8681, 0.3397, 0.4679], ["Ga", 0.752, 0.7136, 0.0094], ["Lu", 0.8021, 0.841, 0.4995], ["Lu", 0.4685, 0.2831, 0.5403], ["O", 0.6956, 0.8137, 0.1417], ["Ga", 0.9883, 0.195, 0.9464], ["N", 0.4799, 0.8886, 0.7149], ["O", 0.0309, 0.0351, 0.977], ["Lu", 0.1689, 0.9649, 0.8588], ["Lu", 0.6397, 0.4485, 0.3817], ["Ga", 0.3484, 0.3085, 0.2913], ["O", 0.7022, 0.9691, 0.9068], ["Lu", 0.464, 0.6285, 0.9405], ["O", 0.4664, 0.8218, 0.4204], ["O", 0.8668, 0.3128, 0.045], ["O", 0.3086, 0.4923, 0.8848], ["O", 0.3204, 0.6566, 0.6752], ["O", 0.5155, 0.5122, 0.7934], ["N", 0.8606, 0.1584, 0.8277], ["O", 0.1956, 0.6159, 0.4177], ["O", 0.8336, 0.45, 0.7347], ["N", 0.7854, 0.3186, 0.3138], ["O", 0.6352, 0.3869, 0.5745], ["N", 0.0069, 0.5089, 0.2082], ["O", 0.6978, 0.556, 0.2313], ["O", 0.0141, 0.9904, 0.7247], ["O", 0.3399, 0.1554, 0.2219], ["Lu", 0.4301, 0.0121, 0.3149], ["N", 0.0776, 0.3098, 0.8663], ["Lu", 0.1106, 0.8091, 0.3252], ["Lu", 0.8527, 0.9198, 0.1969], ["Lu", 0.7038, 0.4234, 0.089], ["O", 0.6705, 0.3344, 0.8981], ["O", 0.8247, 0.5684, 0.0078], ["Lu", 0.4794, 0.3407, 0.9111], ["Lu", 0.1592, 0.0819, 0.1598], ["O", 0.0713, 0.5407, 0.95], ["O", 0.2693, 0.9156, 0.2635], ["O", 0.5171, 0.1387, 0.9237], ["O", 0.2766, 0.089, 0.7597], ["O", 0.2889, 0.2856, 0.4437], ["O", 0.6706, 0.6632, 0.6439], ["O", 0.2682, 0.0031, 0.0187], ["Ga", 0.6001, 0.894, 0.0219], ["Ga", 0.3605, 0.4837, 0.7136], ["O", 0.178, 0.7, 0.1713], ["N", 0.2855, 0.4417, 0.204], ["Lu", 0.7308, 0.2823, 0.7147], ["N", 0.837, 0.2017, 0.563], ["Ga", 0.4078, 0.1079, 0.0523], ["O", 0.2097, 0.4449, 0.6517], ["Ga", 0.5923, 0.5245, 0.6512], ["Ga", 0.11, 0.5188, 0.542], ["Lu", 0.0433, 0.8173, 0.6417], ["Ga", 0.6957, 0.1859, 0.2515], ["N", 0.1124, 0.1664, 0.5957], ["O", 0.9575, 0.7225, 0.483], ["O", 0.6102, 0.1033, 0.3694], ["O", 0.0506, 0.6171, 0.6658], ["Ga", 0.1612, 0.5435, 0.2575], ["Lu", 0.7122, 0.1595, 0.9788], ["O", 0.3166, 0.759, 0.9029], ["Lu", 0.1689, 0.6262, 0.8197], ["Lu", 0.8559, 0.602, 0.6332], ["O", 0.8538, 0.8054, 0.7013]]}, "structure_after_r2scan": {"lattice_angstrom": [[11.501, -0.082, -0.159], [-0.082, 11.316, -0.209], [-0.159, -0.209, 11.128]], "sites_fractional": [["Ga", 0.222, 0.0247, 0.586], ["O", 0.0918, 0.2495, 0.1007], ["Lu", 0.8938, 0.9409, 0.8709], ["Lu", 0.9684, 0.3269, 0.2239], ["Lu", 0.5893, 0.7234, 0.2755], ["Ga", 0.0091, 0.0471, 0.4072], ["Ga", 0.7334, 0.0823, 0.4878], ["O", 0.5753, 0.1867, 0.6568], ["O", 0.3867, 0.3092, 0.7252], ["N", 0.6113, 0.7449, 0.9249], ["O", 0.884, 0.813, 0.0121], ["Lu", 0.0017, 0.6675, 0.0765], ["Lu", 0.6573, 0.8295, 0.7518], ["O", 0.0818, 0.7958, 0.8504], ["O", 0.3362, 0.2547, 0.9959], ["N", 0.0292, 0.3973, 0.4517], ["O", 0.781, 0.0807, 0.139], ["Lu", 0.928, 0.4306, 0.8991], ["O", 0.6226, 0.2566, 0.1218], ["Ga", 0.9516, 0.142, 0.6793], ["O", 0.0689, 0.1782, 0.3274], ["N", 0.6651, 0.956, 0.5784], ["Ga", 0.1301, 0.2687, 0.4615], ["Lu", 0.872, 0.6122, 0.3333], ["O", 0.516, 0.4765, 0.0546], ["O", 0.949, 0.7554, 0.2431], ["O", 0.498, 0.324, 0.3519], ["O", 0.4372, 0.6862, 0.1319], ["O", 0.3829, 0.0423, 0.5197], ["O", 0.8114, 0.5012, 0.4793], ["Lu", 0.1996, 0.3791, 0.0112], ["Lu", 0.1988, 0.2656, 0.7289], ["O", 0.223, 0.8765, 0.676], ["O", 0.111, 0.9315, 0.4825], ["O", 0.73, 0.7333, 0.3889], ["Ga", 0.3511, 0.8017, 0.7437], ["Ga", 0.4247, 0.5287, 0.1846], ["Lu", 0.3758, 0.6452, 0.4768], ["Lu", 0.4596, 0.0816, 0.7444], ["N", 0.4826, 0.964, 0.1185], ["N", 0.8551, 0.9948, 0.4008], ["O", 0.4881, 0.5713, 0.3387], ["Lu", 0.3207, 0.8322, 0.0993], ["Ga", 0.5088, 0.9179, 0.5462], ["O", 0.4398, 0.4931, 0.5651], ["O", 0.0376, 0.9663, 0.2405], ["Ga", 0.8713, 0.3389, 0.4693], ["Ga", 0.7504, 0.7145, 0.0092], ["Lu", 0.8056, 0.8486, 0.5081], ["Lu", 0.4659, 0.2879, 0.5405], ["O", 0.6945, 0.8141, 0.1461], ["Ga", 0.9857, 0.1956, 0.9496], ["N", 0.4794, 0.8867, 0.7109], ["O", 0.0327, 0.0385, 0.9823], ["Lu", 0.1647, 0.97, 0.8577], ["Lu", 0.6457, 0.4403, 0.3776], ["Ga", 0.3467, 0.3117, 0.2898], ["O", 0.7025, 0.9646, 0.9091], ["Lu", 0.4638, 0.6274, 0.9416], ["O", 0.4657, 0.8122, 0.4173], ["O", 0.8709, 0.3166, 0.0441], ["O", 0.3077, 0.494, 0.8846], ["O", 0.3218, 0.6527, 0.6745], ["O", 0.5132, 0.5068, 0.795], ["N", 0.8576, 0.1549, 0.8294], ["O", 0.1953, 0.6152, 0.4211], ["O", 0.8365, 0.4521, 0.7378], ["N", 0.7903, 0.3159, 0.3122], ["O", 0.6347, 0.391, 0.5726], ["N", 0.0075, 0.515, 0.2097], ["O", 0.6999, 0.5544, 0.2332], ["O", 0.0115, 0.9913, 0.7247], ["O", 0.3389, 0.158, 0.2171], ["Lu", 0.4318, 0.0223, 0.3108], ["N", 0.0751, 0.302, 0.8612], ["Lu", 0.118, 0.8181, 0.3187], ["Lu", 0.8544, 0.9212, 0.2039], ["Lu", 0.708, 0.4224, 0.0842], ["O", 0.6683, 0.332, 0.8975], ["O", 0.8269, 0.5714, 0.008], ["Lu", 0.48, 0.3369, 0.9081], ["Lu", 0.1545, 0.0829, 0.1593], ["O", 0.0764, 0.5409, 0.9508], ["O", 0.2701, 0.9236, 0.2616], ["O", 0.5137, 0.1347, 0.9204], ["O", 0.2725, 0.0889, 0.7525], ["O", 0.2879, 0.2868, 0.4421], ["O", 0.6677, 0.6601, 0.6476], ["O", 0.2676, 0.0032, 0.0174], ["Ga", 0.6001, 0.894, 0.026], ["Ga", 0.3554, 0.4815, 0.7136], ["O", 0.18, 0.7016, 0.1682], ["N", 0.2848, 0.4442, 0.2038], ["Lu", 0.7288, 0.2869, 0.714], ["N", 0.8361, 0.2059, 0.5661], ["Ga", 0.4047, 0.1068, 0.0477], ["O", 0.2041, 0.4432, 0.6514], ["Ga", 0.5853, 0.525, 0.6527], ["Ga", 0.1075, 0.5197, 0.5414], ["Lu", 0.0432, 0.8137, 0.6444], ["Ga", 0.701, 0.1835, 0.247], ["N", 0.104, 0.157, 0.5823], ["O", 0.9483, 0.7193, 0.4936], ["O", 0.6163, 0.1007, 0.3622], ["O", 0.0498, 0.6162, 0.6689], ["Ga", 0.1621, 0.5479, 0.2552], ["Lu", 0.7099, 0.155, 0.9727], ["O", 0.3224, 0.7583, 0.9037], ["Lu", 0.1716, 0.6286, 0.8233], ["Lu", 0.8515, 0.604, 0.6382], ["O", 0.8511, 0.8087, 0.7099]]}, "run_times": ["r²SCAN and HSE06 on the channel's crystal in our DFT code (8 atoms): 40 s on 16 vCPUs (AMD EPYC).", "melt, quench and vibrations of the glass with PET-MAD, 6 runs (111 atoms): 1,214 to 3,063 s each on 4 vCPUs (AMD EPYC, Intel Xeon).", "r²SCAN relaxation of the glass in our DFT code, 6 runs (111 atoms): 275 to 1,348 s each on 16 vCPUs (AMD EPYC, Intel Xeon).", "levels of the glass in our DFT code, once with HSE06 and twice with dielectric-dependent PBE0, 6 runs (111 atoms): 547 to 799 s each on 16 vCPUs (AMD EPYC).", "melt and quench of the insulator on the channel with PET-MAD, 10 runs (232 atoms): 515 to 1,871 s each on 16 vCPUs (AMD EPYC, Intel Xeon).", "r²SCAN relaxation of the stack in our DFT code, 10 runs (232 atoms): 303 to 529 s each on 16 vCPUs (AMD EPYC)."]}